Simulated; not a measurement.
{"material": "amorphous Hf₄₈Sc₂₃Al₁₉La₁₀ oxide", "nominal_atomic_percent": {"Al": 6.93, "Hf": 17.52, "La": 3.65, "O": 63.5, "Sc": 8.39}, "how_its_cells_were_made": "The learned potential PET-MAD-S 1.6 cooled 6 melts of about 100 atoms (starting temperature 3700 to 4500 K) at 81 to 99 K/ps, with its pressure corrected to DFT's, to 45% of their starting temperature, and then to 300 K in a few ps. VASP, in r²SCAN+rVV10 without spin, then relaxed each glass's atoms and volume at 0 K. Springs kept the hot anions from pairing. So fast a quench leaves more disorder than a real glass has, and the composition may really crystallise or unmix.", "cell": "Number 4 of 6. One cell's values scatter about the glass's.", "atoms_in_the_cell": {"Al": 7, "Hf": 18, "La": 3, "O": 63, "Sc": 8}, "structure": {"method": "A learned potential's quench, last relaxed in r²SCAN+rVV10 by our DFT code.", "cubic_cell_side_angstrom": 10.834, "positions_angstrom": {"Al": [[0.63, 2.53, 0.86], [3.57, 10.65, 9.41], [9.22, 8.06, 1.33], [8.42, 2.66, 9.43], [0.7, 9.23, 4.32], [8.26, 5.61, 10.72], [6.89, 0.04, 10.57]], "Hf": [[6.24, 7.14, 5.9], [3.49, 6.95, 4.01], [9.08, 4.88, 7.06], [2.07, 7.86, 9.47], [1.4, 1.73, 8.39], [5.17, 2.2, 8.71], [6.33, 9.87, 7.14], [0.67, 6.81, 5.95], [10.1, 10.62, 9.93], [0.9, 6.44, 1.45], [3.19, 4.37, 10.19], [9.83, 10.07, 6.66], [2.9, 9.54, 6.54], [4.62, 1.64, 4.57], [10.01, 3.83, 3.81], [8.07, 8.03, 9.21], [7.12, 2.0, 6.2], [1.52, 9.82, 1.25]], "La": [[6.46, 9.91, 3.22], [3.22, 4.21, 6.56], [4.87, 7.89, 0.58]], "O": [[2.34, 10.76, 8.11], [7.27, 8.85, 5.43], [7.3, 6.59, 4.26], [8.21, 4.08, 2.98], [7.06, 6.91, 10.71], [4.82, 0.99, 2.74], [0.61, 4.76, 2.85], [1.65, 2.37, 6.54], [5.79, 1.48, 10.59], [1.85, 3.87, 8.7], [8.41, 1.13, 10.38], [8.28, 8.55, 2.66], [9.86, 8.03, 6.29], [2.39, 7.99, 0.91], [8.0, 0.9, 2.6], [9.65, 3.48, 8.47], [2.3, 8.39, 4.87], [4.81, 5.86, 5.11], [4.91, 0.19, 8.14], [1.83, 7.87, 7.45], [0.94, 10.24, 5.88], [0.13, 7.53, 4.04], [1.28, 10.46, 3.2], [7.16, 2.49, 8.21], [3.03, 2.91, 4.31], [4.73, 8.67, 6.31], [8.08, 0.28, 6.8], [0.1, 8.29, 1.65], [1.23, 4.24, 0.4], [6.78, 7.88, 7.72], [8.06, 3.85, 10.72], [7.0, 9.88, 9.11], [3.23, 10.62, 0.39], [4.57, 4.08, 8.78], [10.54, 0.63, 8.03], [0.99, 9.53, 10.07], [4.76, 8.09, 3.01], [3.29, 1.78, 9.58], [10.0, 2.6, 1.86], [2.81, 5.96, 2.42], [10.63, 0.07, 1.1], [8.86, 9.12, 10.82], [0.7, 6.56, 10.24], [8.89, 6.0, 9.05], [6.22, 2.89, 4.49], [7.2, 5.43, 6.58], [9.46, 6.27, 1.04], [3.98, 3.66, 1.07], [6.14, 9.81, 0.89], [3.39, 6.29, 10.0], [9.56, 9.19, 8.46], [9.77, 9.94, 4.46], [6.04, 0.39, 5.41], [5.02, 2.49, 6.66], [3.33, 0.27, 5.31], [2.17, 5.7, 5.22], [0.17, 5.56, 7.47], [0.33, 1.81, 10.14], [8.55, 3.33, 5.68], [2.02, 2.04, 1.8], [10.64, 1.98, 4.28], [3.81, 8.88, 9.37], [9.89, 5.4, 5.2]], "Sc": [[4.0, 1.55, 1.03], [9.93, 0.53, 2.93], [1.59, 1.27, 4.88], [2.52, 3.9, 2.59], [8.03, 2.6, 1.61], [8.91, 7.85, 4.42], [0.17, 4.85, 9.34], [7.1, 4.66, 4.57]]}}, "density": {"method": "The volume that VASP's r²SCAN+rVV10 gave after the learned potential's quench.", "known_error": "It was 4% from the measured density (root mean square) in 45 oxide glasses and dense films.", "g_per_cm3": 6.77}, "thermal_conductivity": {"method": "Calculated by the harmonic theory of Allen and Feldman, in r²SCAN+rVV10 without spin, by our plane-wave PAW DFT code. That relaxed the cell's atoms again at its volume, to 0.003 eV/Å, and found its force constants by perturbation theory, at 500 eV and Γ. They were interpolated to 4×4×4 wavevectors, with the long-ranged forces of the Born charges. A mode's diffusivity sums its couplings to the others by the heat flux, and we gave that sum's delta function a Gaussian's standard deviation of 1.2 meV, which is four spacings of the lower half of the modes. The modes have Bose–Einstein statistics, and the structure is frozen at every temperature. Anharmonicity, the long free paths of sound waves, any electrons' heat and a film's interfaces are left out.", "known_error": "It usually reads low, and it failed its check on films. For about 55 bulk oxide glasses at room temperature, it gave a median 0.8 of the measured value, and 0.65 to 1.1 for eight in ten. About a quarter of those were measured as diffusivities, which we multiplied by our own heat capacities. For 19 oxide and nitride films the median was 0.8 too, but that range was 0.5 to 1.6, and it predicted the changes between one laboratory's films no better than assuming none. In–Zn and In–Ga–Zn oxides read 0.45 to 0.75, and no oxide of Hf or Zr could be checked. Other temperatures are nearly unchecked, and the cold values can be much lower still, as Si₃N₄'s was at 100 K.", "at_300_k_w_per_m_k": 0.779, "along_x_y_and_z_at_300_k_w_per_m_k": [0.731, 0.855, 0.75], "by_temperature_w_per_m_k": {"100 K": 0.364, "150 K": 0.516, "200 K": 0.633, "250 K": 0.718, "300 K": 0.779, "400 K": 0.855, "500 K": 0.898, "600 K": 0.924}}, "dielectric_response": {"method": "Perturbation theory in r²SCAN+rVV10 by our DFT code, on a shifted 2×2×2 mesh, with the ions' part from the harmonic modes at Γ. One soft mode can dominate that part in a cell.", "known_error": "These weren't themselves checked against measurements. In 356 oxide cells both constants were a median 2% above those of a method in VASP, whose static constant erred by about 25% against measured oxides. That one was 1.6 to 1.8 times too high for five of nine films with much La or Zr, and only 0.4 to 0.6 of the four highest measured constants, those of Nb₂O₅, SrTa₂O₆, LaLuO₃ and a bismuth borate.", "electronic_dielectric_constant": 3.94, "static_dielectric_constant": 16.5, "mean_born_charges_e": {"Al": 2.88, "Hf": 4.77, "La": 4.21, "O": -2.36, "Sc": 3.75}}, "run_times": ["r²SCAN+rVV10 relaxation, perturbation theory with a field and Allen–Feldman sums in our DFT code (99 atoms): 734 s on 16 vCPUs (Intel Xeon)."]}